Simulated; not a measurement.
{"formula": "YSnF7", "space_group": "P2_1/c", "property": "dielectric response", "method": {"name": "r²SCAN perturbation theory, at 0 K", "program": "dft", "known_error": "In our tests against measurements, in r²SCAN, electronic permittivities of main-group and closed-shell compounds were typically 4% too high (65 crystals), and static ones under 20 were 4% off (85, mostly measured at room temperature)."}, "notes": ["The indices and the reflectance, at normal incidence, hold well below the gap and above the vibrations, and the polarisability is by Clausius and Mossotti's relation. A single permittivity is a mean over directions, and the single index and the reflectance follow from the mean electronic permittivity. The principal indices are listed lowest first, and the birefringence is their spread.", "Tensors have x along a and y in the plane of a and b, and a Born tensor is that of the atom at its site's listed position, with a row for each direction of the field. An element's sites are numbered in the structure's order.", "The listed frequencies are harmonic, at Γ and transverse, with each degenerate set given once. Stability away from Γ wasn't calculated.", "The values leave out spin–orbit coupling.", "The remaining notes are on the crystal's structure and ground state.", "The gap of a halide in r²SCAN is typically 25 to 35% too narrow, by our tests."], "structure": {"cell": {"a": 8.868, "b": 5.563, "c": 11.966, "beta": 117.62}, "sites": [["Y", "4e", 0.1866, 0.2416, 0.2654], ["Sn", "4e", 0.2719, 0.7433, 0.0431], ["F", "4e", 0.0226, 0.7415, 0.9462], ["F", "4e", 0.0327, 0.5864, 0.7332], ["F", "4e", 0.2558, 0.5448, 0.1741], ["F", "4e", 0.2723, 0.0252, 0.1426], ["F", "4e", 0.2782, 0.055, 0.4553], ["F", "4e", 0.2908, 0.5492, 0.4171], ["F", "4e", 0.479, 0.2268, 0.3605]], "relaxed_in": "r²SCAN", "starting_structure": "a calculated one from the Materials Project"}, "values": {"static_permittivity": 6.3, "electronic_permittivity": 2.19, "ionic_permittivity": 4.12, "refractive_index": 1.48, "principal_refractive_indices": [1.476, 1.478, 1.482], "birefringence": 0.005, "reflectance_below_the_gap": 0.037, "electronic_polarisability_Å3_per_formula_unit": 8.85, "static_permittivity_tensor": [[5.87, 0, 0.21], [0, 6.47, 0], [0.21, 0, 6.56]], "electronic_permittivity_tensor": [[2.19, 0, 0.01], [0, 2.18, 0], [0.01, 0, 2.19]], "born_charges_e": [{"site": "Y", "mean": 3.86, "tensor": [[3.91, 0.13, 0.08], [-0.06, 3.87, 0.03], [0.01, 0.01, 3.81]]}, {"site": "Sn", "mean": 3.89, "tensor": [[3.83, -0.05, -0.02], [0.07, 3.86, -0.09], [0.05, 0.11, 3.98]]}, {"site": "F1", "mean": -1.02, "tensor": [[-1.07, -0.01, -0.4], [0.03, -0.68, 0.03], [-0.4, 0.01, -1.31]]}, {"site": "F2", "mean": -1.19, "tensor": [[-1.44, 0.62, -0.07], [0.66, -1.38, 0.05], [-0.04, 0.02, -0.76]]}, {"site": "F3", "mean": -1.14, "tensor": [[-1.0, -0.44, 0.38], [-0.43, -1.28, 0.5], [0.38, 0.5, -1.14]]}, {"site": "F4", "mean": -1.11, "tensor": [[-0.98, 0.4, 0.34], [0.4, -1.27, -0.5], [0.33, -0.47, -1.08]]}, {"site": "F5", "mean": -1.08, "tensor": [[-0.72, -0.18, 0.14], [-0.18, -1.25, 0.56], [0.12, 0.53, -1.28]]}, {"site": "F6", "mean": -1.07, "tensor": [[-0.76, 0.17, 0.16], [0.18, -1.21, -0.54], [0.15, -0.53, -1.23]]}, {"site": "F7", "mean": -1.15, "tensor": [[-1.77, -0.02, -0.6], [0, -0.66, -0.01], [-0.59, 0, -1.0]]}], "infrared_active_frequencies_cm-1": [70, 89, 99, 106, 117, 123, 129, 146, 151, 152, 156, 159, 167, 168, 173, 177, 181, 183, 187, 196, 200, 211, 213, 223, 228, 241, 248, 251, 258, 259, 261, 276, 276, 286, 301, 309, 313, 401, 439, 473, 480, 491, 544, 547, 552, 560, 567, 585, 613, 614, 652], "permittivity_that_each_adds": [0.05, 0.05, 0.0, 0.16, 0.03, 0.02, 0.03, 0.0, 0.03, 0.05, 0.07, 0.02, 0.1, 0.17, 0.14, 0.31, 0.21, 0.05, 0.03, 0.55, 0.32, 0.29, 0.1, 0.08, 0.04, 0.25, 0.04, 0.0, 0.08, 0.03, 0.01, 0.03, 0.01, 0.01, 0.01, 0.02, 0.01, 0.11, 0.1, 0.0, 0.0, 0.0, 0.08, 0.04, 0.14, 0.1, 0.16, 0.02, 0.0, 0.0, 0.0], "other_optical_frequencies_cm-1": [62, 70, 73, 78, 84, 95, 96, 104, 110, 119, 126, 126, 134, 145, 148, 154, 157, 172, 174, 189, 193, 199, 202, 204, 207, 230, 232, 249, 253, 255, 259, 265, 277, 289, 294, 297, 297, 301, 316, 327, 401, 452, 463, 471, 482, 485, 546, 547, 556, 559, 570, 626, 634, 641], "highest_polar_longitudinal_frequency_cm-1": 652}, "ground_state": {"method": "r²SCAN", "program": "dft", "energy_above_hull_meV_per_atom": 0, "magnetic_order": "none"}, "notes_on_the_results": {"notes": ["Of the 4.12 that the ions add to the mean permittivity, 0.55 comes from the vibration at 196 cm⁻¹ (kinetic energy 62% F and 33% Y). The lowest vibration that adds 0.1 or more is at 106 cm⁻¹ (91% F), and adds 0.16. The polar vibrations' mean frequency, weighted by what each adds and taken over inverse squares, is 191 cm⁻¹. That leaves out those under 89 cm⁻¹, which together add only 0.05.", "The lowest optical vibration's kinetic energy is 82% F and 11% Y, and the highest one's 84% F and 15% Sn.", "The structure's symmetry forbids piezoelectricity."]}, "run_times": {"this_property": ["r²SCAN DFPT Γ-point phonons, permittivity and Born charges with their ground state (36 atoms, 24 k-points, further k-points of its own for the field's response): 2.0 min on 16 vCPUs (AMD EPYC)."]}}